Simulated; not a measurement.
{"formula": "Ta5NbRu6", "space_group": "Immm", "property": "relaxed structure and formation energy", "method": {"name": "r²SCAN", "program": "dft", "known_error": "On alloys and other crystals with few anions or none in our tests, it missed measured formation enthalpies by 0.05 eV per atom and volumes by 1.5% on average. Its competing phases and elements may have used any of our builds. Put on one zero, their energies agreed within 0.13 meV per atom in nine of ten, but about one magnetic run in fifty ended in another state."}, "notes": ["A learned potential took the relaxation's first steps, and DFT finished it. No distortion of lower symmetry was looked for, except any that an order of spins or orbitals brings, so the crystal may be unstable against one.", "The values with spin–orbit coupling rest on a further run, with no atom moved. All the others leave it out.", "The hull is built from a list of measured and predicted phases of these elements, in the same method. Most of those were relaxed by a learned potential and then loosely by DFT, which in a few left the potential's cell as it was.", "In our tests the cohesive energies of 22 transition metals missed by 0.4 eV per atom on average, and a compound carries its elements' errors in proportion.", "The states at the Fermi level are averaged over about 0.1 eV.", "A label such as Ta1 counts that element's sites, in the structure's order.", "The formation energy is relative to bcc Ta, bcc Nb and hcp Ru.", "Our list of phases has no other structure of this formula, so none was compared."], "structure": {"cell": {"a": 4.323, "b": 6.89, "c": 12.677}, "sites": [["Ta", "2a", 0, 0, 0], ["Ta", "4i", 0, 0, 0.3558], ["Ta", "4j", 0.5, 0, 0.1819], ["Nb", "2d", 0.5, 0, 0.5], ["Ru", "4h", 0, 0.2844, 0.5], ["Ru", "8l", 0, 0.2276, 0.1681]], "relaxed_in": "r²SCAN", "before_relaxation": {"source": "a guess, made by putting other elements into another crystal's structure, and relaxing or resizing it with learned potentials", "space_group": "Immm", "cell": {"a": 4.379, "b": 6.991, "c": 12.414}, "sites": [["Ta", "2a", 0, 0, 0], ["Ta", "4i", 0, 0, 0.359], ["Ta", "4j", 0.5, 0, 0.1874], ["Nb", "2d", 0.5, 0, 0.5], ["Ru", "4h", 0, 0.2883, 0.5], ["Ru", "8l", 0, 0.2202, 0.1695]]}}, "values": {"formation_energy_eV_per_atom": -0.407, "energy_above_hull_meV_per_atom": 3, "cohesive_energy_eV_per_atom": 7.41, "band_gap_eV": 0.0, "states_at_fermi_level_per_eV_per_atom": 0.63, "unenhanced_sommerfeld_coefficient_mJ_per_K2_per_mol_of_atoms": 1.48, "density_g_per_cm3": 14.11, "volume_Å3_per_atom": 15.73, "magnetic_order": "none", "formation_energy_with_spin_orbit_eV_per_atom": -0.414, "band_gap_with_spin_orbit_eV": 0.0, "states_at_fermi_level_with_spin_orbit_per_eV_per_atom": 0.64, "dimensions_of_bonding": 3, "is_polar": false, "nearest_neighbours_Å": {"Ta–Ru": 2.62, "Ta–Nb": 2.83}, "neighbours": {"Ta1": "8 Ru (4 at 2.62 and 4 at 2.65 Å), 4 Ta at 3.16 Å and 2 Nb at 3.45 Å", "Ta2": "8 Ru (2 at 2.68, 2 at 2.85 and 4 at 2.88 Å), 2 Nb at 2.83 Å and 4 Ta (2 at 3.09 and 2 at 3.48 Å)", "Ta3": "8 Ru (2 at 2.67, 4 at 2.68 and 2 at 2.74 Å) and 6 Ta (2 at 3.09, 2 at 3.16 and 2 at 3.48 Å)", "Nb": "6 Ta (4 at 2.83 and 2 at 3.45 Å) and 8 Ru (4 at 2.84 and 4 at 2.92 Å)", "Ru1": "6 Ta (2 at 2.62, 2 at 2.68 and 2 at 2.74 Å), 2 Nb at 2.92 Å and 5 Ru (1 at 2.97 and 4 at 3.04 Å)", "Ru2": "7 Ta at 2.65 to 2.88 Å, 1 Nb at 2.84 Å and 5 Ru (2 at 3.01, 2 at 3.04 and 1 at 3.14 Å)"}, "lowest_mixture_of_other_formulas": [{"formula": "TaRu", "space_group": "P2/m", "share_of_atoms": 0.8, "formation_energy_eV_per_atom": -0.429, "structure_is_from": "our own calculations"}, {"formula": "TaNb5Ru6", "space_group": "Immm", "share_of_atoms": 0.2, "formation_energy_eV_per_atom": -0.335, "structure_is_by_analogy": true}], "energy_above_that_mixture_meV_per_atom": 3}, "notes_on_the_results": {"notes": ["The relaxed crystal is itself among the listed phases, one built by analogy with a form of Sc₅NbRu₆.", "No lower state came from starting with parallel or opposed spins."]}, "run_times": {"relaxation_and_ground_state": ["The learned potential PET-MAD, first guess at the structure, which DFT may not use (12 atoms): 14 s on 4 vCPUs (AMD EPYC).", "r²SCAN single point, 7 runs (12 atoms): from 11 s (192 k-points, light settings) to 40 s (192 k-points, spin-polarised, light settings) on 4 vCPUs (AMD EPYC), summing to 3.1 min.", "r²SCAN single point, 4 runs: from 11 s (12 atoms, 480 k-points) to 22 s (24 atoms, 96 k-points, spin-polarised, light settings) on 16 vCPUs (AMD EPYC), summing to 66 s.", "r²SCAN relaxation, 2 runs (12 atoms): 13 s (192 k-points, 7 steps) and 18 s (480 k-points, 5 steps) on 16 vCPUs (AMD EPYC).", "r²SCAN single point with band energies (12 atoms, 243 k-points, bands at 193 k-points): 14 s on 16 vCPUs (AMD EPYC).", "r²SCAN single point with density of states (12 atoms, 135 k-points, 1,080-point k-mesh for the density of states): 13 s on 16 vCPUs (AMD EPYC).", "r²SCAN+SOC single point with density of states (12 atoms, 135 k-points, 1,080-point k-mesh for the density of states): 34 s on 16 vCPUs (AMD EPYC).", "Together these used 56 vCPU-minutes."]}}